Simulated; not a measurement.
{"formula": "LiGaHfCl6", "space_group": "P-31c", "property": "orbital make-up of the electronic states", "method": {"name": "r²SCAN+rVV10, with Löwdin's projections of the states", "program": "our DFT code", "known_error": "In our tests on 61 crystals, our DFT code and VASP agreed within 0.05 eV on a centre and 1 point on a share nine times in ten, but another choice of orbitals often changes a share by 10 to 60% of itself, and typically moves a centre by 0.1 eV, or by 0.3 for an early metal's d and 0.7 for a metal's p."}, "notes": ["Our DFT code projects the states on free atoms' orbitals, made orthogonal by Löwdin's method, and our own script averages over energy, so counts and shares are approximate.", "A shell's centre is the mean energy of the middle 80% of its filled states, over all its element's atoms, and its marks are the means around their 10% and 90% points. Its count includes its share of the bonds, so a formally empty shell has one too.", "Energies are from the valence-band top, and states are counted down to −17 eV. A shell may have gaps between its marks, so its centre is a mean and needn't be a level. Weight in a distant band can pull a mark far out, and the centre too.", "The shares of the highest filled and the lowest empty state are means over any states that are degenerate with them. Those within 0.3 eV can differ, since a flatter band nearby can outweigh that state.", "The rest of the states lies in shells that aren't named, such as most elements' outer s, or in no orbital, as between the atoms. Most metals' empty p shells aren't projected on, so their neighbours' counts and shares take in part of that weight.", "These states are calculated without spin–orbit coupling, which would split Hf 5d.", "The remaining notes are on the crystal's structure and ground state.", "The gap of a halide in r²SCAN+rVV10 is typically 25 to 35% too narrow, by our tests."], "structure": {"cell": {"a": 6.479, "c": 12.593}, "sites": [["Li", "2c", "1/3", "2/3", 0.25], ["Ga", "2b", 0, 0, 0], ["Hf", "2d", "2/3", "1/3", 0.25], ["Cl", "12i", 0.01, 0.3735, 0.6374]], "relaxed_in": "r²SCAN+rVV10", "starting_structure": "a calculated one from the Alexandria database"}, "values": {"filled_shells": {"Ga 4s": {"electrons_per_atom": 1.9, "centre_eV": -2.58, "lower_mark_eV": -5.3, "upper_mark_eV": -0.4}, "Ga 4p": {"electrons_per_atom": 0.8, "centre_eV": null, "lower_mark_eV": null, "upper_mark_eV": -2.3}, "Hf 5d": {"electrons_per_atom": 2.4, "centre_eV": null, "lower_mark_eV": null, "upper_mark_eV": -2.6}, "Cl 3p": {"electrons_per_atom": 5.4, "centre_eV": -2.89, "lower_mark_eV": -4.4, "upper_mark_eV": -1.7}}, "shares_within_0.3_eV_of_the_valence_band_top_percent": {"Cl 3p": 51, "Ga 4s": 45, "Hf 5d": 1, "the rest": 3}, "shares_within_0.3_eV_of_the_conduction_band_bottom_percent": {"Hf 5d": 70, "Ga 4p": 13, "Cl 3p": 11, "the rest": 6}, "shares_of_the_highest_filled_state_percent": {"Cl 3p": 53, "Ga 4s": 45, "the rest": 2}, "shares_of_the_lowest_empty_state_percent": {"Hf 5d": 69, "Ga 4p": 18, "Cl 3p": 6, "the rest": 6}}, "ground_state": {"method": "r²SCAN+rVV10", "program": "our DFT code", "energy_above_hull_meV_per_atom": 37, "magnetic_order": "none"}, "notes_on_the_results": {"notes": ["Part of Ga 4p lies far down, among the s bands, which pull its lower mark down to −15.1 eV, and can pull its centre too, which comes out at −5.82 eV, so neither is given as a value.", "Part of Hf 5d lies far down, among the s bands, which pull its lower mark down to −15.1 eV, and can pull its centre too, which comes out at −4.96 eV, so neither is given as a value."]}, "run_times": {"this_property": ["Our DFT code, r²SCAN+rVV10 single point with density of states (18 atoms, 75 k-points, 500-point k-mesh for the density of states): 51 s on 16 vCPUs (Intel Xeon)."]}}